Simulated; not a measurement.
{"material": "amorphous SiO₂/largely crystalline HfO₂ with an oxide layer of 75% V and 25% Lu", "family": "dipole layers between amorphous silica and largely crystalline hafnia", "design": {"dopant": "Lu", "codopant": "V", "share": 75}, "added_cations_1e14_per_cm2": {"Lu": 1.81, "V": 5.44}, "method": "Learned potentials made this structure. NEP89 quenched the two films, and PET-MAD relaxed them, and then, with every mass set to 25 u, melted the middle of the stack at 5000 K, held it at 3200 K for 4.5 ps, cooled it to 1400 K in 9 ps and then to 100 K, and relaxed it. r²SCAN at 500 eV (PAW, Γ point, dipole correction) then relaxed it for up to 12 steps, towards 0.12 eV/Å. Atoms tagged 0 stayed where the potentials put them, and those tagged 2 moved as one body. The undoped stacks' and crystalline oxides' values were calculated beforehand in the DFT code, with the same PAW files. A threshold shift is the vacuum step of a blank, which is the same stack with a layer of HfO₂, less this stack's.", "check_against_measurements": "This method missed its check: for six elements, differences between mean shifts were 0.32 V off, where 0.25 was allowed and predicting no change gives 0.44. That supports a large change's direction, and not its size. The other quantities are unchecked. No measured shift was compared for Lu. No measured shift was compared for V.", "limits": "There is no silicon channel, gate metal or fixed charge, and the layer was put at the interface by hand. The potentials have no explicit long-range electrostatics. PET-MAD's energies favour large dipoles more than r²SCAN's do, so it probably exaggerates differences between layers. The slab's free faces can set its gap. The melt's height is fixed by an assumed volume for each oxide, which the added thickness mostly repeats.", "note": "This is one small glass. Its step scatters from glass to glass by 0.6 to 1.2 V, depending on the layer, so only the mean of many is a prediction. A state's shares are as the DFT code divides it among the atoms, and another division would give other shares.", "zero_of_the_shifts": "The blank only adds HfO₂ to HfO₂, which should shift nothing, yet its vacuum step lies 0.26 ± 0.05 V from that of the stack with no layer, for an unknown cause. So the zero of these shifts is unsure by about that much, and those from the blank were mostly more negative than the measured ones. This layer's mean shift is negative from the blank and positive from the stack with no layer, so the calculation doesn't show which way it moves a threshold.", "threshold_shift_of_all_cells_V": {"mean": -0.112, "standard_error": 0.066, "cells": 127, "mean_from_the_stack_with_no_layer": 0.15}, "r2SCAN": {"vacuum_step_hafnia_less_silica_eV": -1.47, "slab_gap_eV": 1.812, "highest_filled_state_shares": {"Si": 0.0, "O": 0.96, "Hf": 0.04, "V": 0.0, "Lu": 0.0}, "lowest_empty_state_shares": {"Si": 0.0, "O": 0.23, "Hf": 0.04, "V": 0.73, "Lu": 0.0}, "threshold_shift_V": -0.146, "largest_force_left_eV_per_angstrom": 0.091, "dopants": {"Lu": {"effective_coordination_number": 5.21, "oxygen_bond_angstrom": 2.203, "share_of_its_oxygens_on_Si": 0.17, "share_of_its_oxygens_on_Hf": 0.67}, "V": {"effective_coordination_number": 3.78, "oxygen_bond_angstrom": 1.714, "share_of_its_oxygens_on_Si": 0.12, "share_of_its_oxygens_on_Hf": 0.58}}, "Si_O_Si_bridges": 45, "oxygens_on_one_Si": 6, "O_O_bonds": 0}, "structure_from_the_learned_potentials": {"cell_angstrom": [10.5, 10.5, 30.0], "elements": "Si O Si O O O O O O Si O O O O Si Si O Si O Si O O O O Si O Si Si O O Si O O Si Si Si O O O Si O Si O O O Si Si Si Si O O O O O O O O O O O Si Si O O Si O O Si O O O O Hf O O O O O O O O O O O Hf Hf Hf O Hf O O O O O Hf Hf O O Hf O Hf O O O Hf O O O O Hf Hf O O Hf O O O O Hf Hf O O Hf Hf O O Hf O O Hf O O O Hf Hf O O O Hf O Hf O Hf O O O V O O O O O O O V Lu V Lu O O O O V V O V O O O O", "tags": "11101010110010101110000110000110000010011010110111100110111000100001110011112122211211121222111221212222121122212221211121121112211112211221222211111111111111111111111111", "positions_angstrom": [[5.072, 8.872, 11.452], [10.385, 0.982, 10.488], [1.474, 8.216, 13.003], [9.895, 1.526, 6.318], [6.622, 3.021, 12.892], [2.95, 8.216, 5.596], [4.574, 8.107, 12.756], [3.954, 6.67, 9.021], [9.113, 2.637, 12.196], [9.862, 1.204, 12.034], [7.539, 0.433, 5.55], [5.524, 9.154, 5.521], [1.685, 7.238, 11.731], [8.316, 4.594, 7.962], [7.771, 9.524, 11.622], [4.426, 3.384, 8.844], [3.202, 1.456, 12.536], [7.237, 4.571, 9.167], [1.856, 2.535, 10.532], [0.412, 2.685, 6.861], [1.203, 8.597, 7.507], [1.874, 0.763, 8.486], [1.94, 2.366, 6.445], [7.44, 6.001, 9.921], [8.26, 6.364, 11.287], [10.326, 4.081, 6.296], [7.068, 9.426, 5.991], [8.041, 10.284, 8.591], [0.317, 2.795, 8.49], [5.784, 8.058, 10.174], [2.068, 0.59, 13.342], [9.375, 7.399, 7.542], [2.1, 6.208, 7.09], [9.219, 7.242, 5.924], [4.06, 9.236, 6.251], [2.875, 1.327, 7.296], [0.603, 1.272, 13.096], [3.12, 4.274, 8.516], [8.546, 5.795, 5.599], [7.813, 3.567, 11.931], [6.235, 9.847, 12.06], [1.636, 7.568, 6.318], [8.046, 7.911, 11.752], [5.764, 4.244, 8.491], [7.505, 3.462, 10.331], [3.078, 2.754, 11.538], [8.265, 1.59, 6.427], [4.434, 8.209, 9.247], [0.639, 6.822, 10.591], [4.333, 3.056, 10.502], [7.766, 10.067, 10.108], [0.289, 7.352, 5.391], [3.415, 0.221, 6.252], [9.84, 6.058, 11.111], [3.792, 9.213, 10.421], [9.588, 9.929, 8.255], [7.9, 5.162, 12.347], [2.327, 7.605, 14.267], [8.856, 10.462, 12.38], [7.849, 1.303, 8.005], [10.303, 8.498, 8.305], [2.657, 5.803, 8.565], [1.42, 5.875, 9.571], [7.112, 9.356, 7.623], [8.732, 4.411, 6.418], [4.313, 8.902, 7.802], [8.168, 8.371, 5.39], [0.963, 1.705, 9.501], [2.042, 9.664, 12.607], [0.074, 8.148, 9.843], [4.19, 2.051, 7.941], [7.878, 3.098, 5.925], [4.24, 7.01, 14.317], [1.145, 8.767, 16.421], [0.857, 5.458, 17.035], [0.703, 0.626, 20.923], [0.747, 4.235, 24.609], [9.432, 6.598, 18.608], [4.248, 4.235, 24.609], [0.748, 9.484, 24.61], [9.5, 1.826, 22.6], [4.243, 10.173, 20.954], [5.388, 7.936, 19.778], [7.748, 9.483, 24.609], [7.976, 7.945, 17.774], [6.111, 6.099, 20.264], [6.061, 9.825, 20.226], [4.249, 9.484, 24.609], [6.573, 4.361, 17.4], [5.999, 9.801, 22.79], [5.996, 1.828, 22.6], [9.499, 9.801, 22.789], [7.694, 0.316, 20.929], [7.926, 5.847, 20.959], [4.484, 8.054, 17.848], [2.497, 8.333, 24.18], [4.245, 7.044, 24.547], [7.012, 2.438, 17.564], [9.499, 3.084, 24.182], [5.031, 7.588, 16.024], [4.249, 5.669, 23.079], [7.75, 4.234, 24.61], [7.751, 7.042, 24.55], [4.25, 1.794, 24.556], [9.461, 10.182, 20.197], [2.498, 4.553, 22.791], [2.783, 8.144, 19.46], [9.467, 9.438, 18.171], [9.499, 4.548, 22.787], [5.999, 3.084, 24.183], [9.499, 8.333, 24.181], [5.912, 4.2, 19.492], [0.748, 7.042, 24.554], [4.25, 0.422, 23.084], [2.492, 7.079, 22.596], [4.22, 5.662, 20.943], [0.749, 1.793, 24.555], [0.285, 0.872, 16.322], [2.811, 4.532, 17.084], [2.339, 9.987, 20.185], [2.5, 1.831, 22.602], [1.907, 3.287, 15.642], [9.623, 7.08, 20.588], [2.498, 3.086, 24.184], [4.485, 3.437, 17.428], [0.33, 8.698, 20.507], [2.599, 6.19, 19.994], [6.0, 4.551, 22.792], [5.999, 7.077, 22.598], [4.51, 2.714, 19.279], [3.553, 6.215, 18.047], [0.79, 5.902, 20.822], [5.392, 0.86, 16.162], [7.75, 0.419, 23.082], [0.748, 5.671, 23.08], [4.336, 3.139, 14.382], [8.126, 8.466, 20.042], [7.748, 1.792, 24.552], [0.75, 0.421, 23.083], [5.57, 0.99, 19.042], [7.751, 5.668, 23.08], [9.502, 7.076, 22.598], [5.998, 8.334, 24.18], [2.5, 9.805, 22.792], [6.678, 6.349, 18.203], [6.275, 4.602, 15.505], [1.937, 10.179, 16.599], [3.167, 5.41, 15.253], [10.213, 3.958, 19.09], [3.004, 1.58, 19.845], [0.74, 5.181, 14.194], [2.584, 3.951, 12.568], [8.601, 4.54, 17.0], [8.76, 7.529, 16.117], [9.913, 5.052, 17.906], [1.042, 2.31, 19.592], [2.12, 4.293, 14.268], [0.145, 7.102, 15.266], [2.504, 4.089, 19.131], [6.403, 9.385, 18.004], [9.552, 1.367, 18.861], [1.495, 0.214, 18.402], [5.616, 4.013, 13.982], [9.551, 0.485, 17.347], [8.079, 0.394, 16.483], [6.452, 0.814, 17.303], [3.485, 9.668, 17.23], [5.044, 5.462, 13.281], [2.36, 0.324, 14.954], [10.473, 8.18, 13.548]]}, "structure_after_r2SCAN": {"cell_angstrom": [10.5, 10.5, 30.0], "elements": "Si O Si O O O O O O Si O O O O Si Si O Si O Si O O O O Si O Si Si O O Si O O Si Si Si O O O Si O Si O O O Si Si Si Si O O O O O O O O O O O Si Si O O Si O O Si O O O O Hf O O O O O O O O O O O Hf Hf Hf O Hf O O O O O Hf Hf O O Hf O Hf O O O Hf O O O O Hf Hf O O Hf O O O O Hf Hf O O Hf Hf O O Hf O O Hf O O O Hf Hf O O O Hf O Hf O Hf O O O V O O O O O O O V Lu V Lu O O O O V V O V O O O O", "tags": "11101010110010101110000110000110000010011010110111100110111000100001110011112122211211121222111221212222121122212221211121121112211112211221222211111111111111111111111111", "positions_angstrom": [[5.109, 8.859, 11.417], [10.4, 0.942, 10.471], [1.495, 8.137, 12.93], [9.895, 1.526, 6.318], [6.667, 2.912, 12.831], [2.95, 8.216, 5.596], [4.626, 8.047, 12.698], [3.954, 6.67, 9.021], [9.16, 2.612, 12.156], [9.887, 1.166, 12.013], [7.539, 0.433, 5.55], [5.524, 9.154, 5.521], [1.708, 7.162, 11.664], [8.316, 4.594, 7.962], [7.791, 9.498, 11.623], [4.426, 3.384, 8.844], [3.22, 1.364, 12.461], [7.237, 4.556, 9.152], [1.865, 2.511, 10.509], [0.412, 2.685, 6.861], [1.203, 8.597, 7.507], [1.874, 0.763, 8.486], [1.94, 2.366, 6.445], [7.411, 5.975, 9.93], [8.25, 6.328, 11.28], [10.326, 4.081, 6.296], [7.068, 9.426, 5.991], [8.041, 10.284, 8.591], [0.317, 2.795, 8.49], [5.809, 8.057, 10.13], [2.088, 0.508, 13.272], [9.375, 7.399, 7.542], [2.1, 6.208, 7.09], [9.219, 7.242, 5.924], [4.06, 9.236, 6.251], [2.875, 1.327, 7.296], [0.636, 1.228, 13.067], [3.12, 4.274, 8.516], [8.546, 5.795, 5.599], [7.845, 3.516, 11.886], [6.253, 9.836, 12.048], [1.636, 7.568, 6.318], [8.029, 7.874, 11.758], [5.764, 4.244, 8.491], [7.518, 3.43, 10.297], [3.109, 2.674, 11.484], [8.265, 1.59, 6.427], [4.439, 8.207, 9.235], [0.621, 6.782, 10.551], [4.364, 3.008, 10.481], [7.786, 10.047, 10.112], [0.289, 7.352, 5.391], [3.415, 0.221, 6.252], [9.826, 6.024, 11.087], [3.817, 9.213, 10.416], [9.588, 9.929, 8.255], [7.907, 5.104, 12.332], [2.363, 7.506, 14.172], [8.883, 10.43, 12.381], [7.849, 1.303, 8.005], [10.303, 8.498, 8.305], [2.657, 5.803, 8.565], [1.386, 5.838, 9.527], [7.112, 9.356, 7.623], [8.732, 4.411, 6.418], [4.313, 8.902, 7.802], [8.168, 8.371, 5.39], [0.956, 1.692, 9.485], [2.023, 9.594, 12.528], [0.07, 8.131, 9.842], [4.19, 2.051, 7.941], [7.878, 3.098, 5.925], [4.267, 6.895, 14.203], [1.178, 8.625, 16.288], [0.887, 5.342, 16.92], [0.729, 0.455, 20.768], [0.771, 4.056, 24.452], [9.415, 6.407, 18.469], [4.272, 4.056, 24.453], [0.772, 9.305, 24.453], [9.524, 1.646, 22.443], [4.266, 10.008, 20.791], [5.425, 7.779, 19.653], [7.772, 9.304, 24.452], [7.99, 7.782, 17.628], [6.132, 5.93, 20.119], [6.091, 9.67, 20.077], [4.273, 9.304, 24.453], [6.606, 4.21, 17.257], [6.023, 9.622, 22.633], [6.02, 1.648, 22.444], [9.523, 9.621, 22.632], [7.729, 0.14, 20.775], [7.945, 5.684, 20.809], [4.508, 7.895, 17.731], [2.521, 8.154, 24.024], [4.269, 6.864, 24.39], [7.029, 2.281, 17.422], [9.523, 2.905, 24.026], [5.059, 7.449, 15.91], [4.273, 5.489, 22.923], [7.774, 4.055, 24.454], [7.775, 6.863, 24.393], [4.274, 1.614, 24.4], [9.488, 10.011, 20.027], [2.522, 4.373, 22.634], [2.813, 7.978, 19.319], [9.493, 9.257, 18.004], [9.523, 4.369, 22.63], [6.023, 2.904, 24.026], [9.523, 8.153, 24.024], [5.937, 4.032, 19.343], [0.772, 6.863, 24.397], [4.274, 0.242, 22.927], [2.516, 6.9, 22.439], [4.236, 5.505, 20.794], [0.773, 1.614, 24.399], [0.312, 0.717, 16.151], [2.842, 4.386, 16.964], [2.369, 9.82, 20.03], [2.524, 1.652, 22.445], [1.935, 3.16, 15.551], [9.645, 6.914, 20.44], [2.522, 2.906, 24.028], [4.512, 3.288, 17.277], [0.36, 8.527, 20.334], [2.617, 6.026, 19.856], [6.024, 4.372, 22.635], [6.023, 6.897, 22.441], [4.536, 2.559, 19.119], [3.582, 6.057, 17.914], [0.804, 5.73, 20.671], [5.402, 0.699, 16.029], [7.774, 0.239, 22.926], [0.772, 5.491, 22.923], [4.347, 3.019, 14.274], [8.164, 8.303, 19.892], [7.772, 1.613, 24.395], [0.774, 0.242, 22.926], [5.607, 0.838, 18.899], [7.775, 5.488, 22.924], [9.526, 6.897, 22.441], [6.022, 8.154, 24.023], [2.524, 9.625, 22.636], [6.68, 6.197, 18.062], [6.296, 4.493, 15.374], [1.979, 10.033, 16.485], [3.183, 5.292, 15.146], [10.254, 3.789, 18.916], [3.032, 1.392, 19.64], [0.758, 5.062, 14.082], [2.636, 3.886, 12.498], [8.628, 4.371, 16.831], [8.786, 7.36, 15.985], [9.933, 4.894, 17.747], [1.072, 2.13, 19.427], [2.134, 4.172, 14.175], [0.18, 6.958, 15.165], [2.548, 3.917, 18.996], [6.429, 9.237, 17.861], [9.577, 1.191, 18.699], [1.48, 0.064, 18.244], [5.618, 3.906, 13.866], [9.59, 0.312, 17.18], [8.11, 0.236, 16.334], [6.482, 0.656, 17.157], [3.515, 9.53, 17.143], [5.045, 5.35, 13.149], [2.421, 0.215, 14.866], [10.494, 8.079, 13.471]]}, "run_times": ["melt and quench of 2 cells with the learned potential PET-MAD, 64 runs (170 atoms): 2,165 to 5,495 s each on 4 vCPUs (AMD EPYC, Intel Xeon).", "r²SCAN relaxation, 128 runs (170 atoms): 115 to 897 s each on 16 vCPUs (AMD EPYC, Intel Xeon).", "HSE06 single point, 4 runs (170 atoms): 672 to 1,406 s each on 16 vCPUs (AMD EPYC, Intel Xeon)."]}